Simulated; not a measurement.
{"formula": "Ag2InAlSe4", "space_group": "I-4", "property": "point defect", "of": {"defect": "Mg on Al's site"}, "method": {"name": "HSE06 supercell at one k-point, with the atoms held where r²SCAN+rVV10 left them after a search in PBEsol, and corrected for its size", "program": "VASP 6.6.1, with our DFT code for the band gap and the permittivities, and pydefect 0.10.1 for the correction", "known_error": "Only two deep acceptors' levels were checked, which were 0.06 and 0.13 eV deeper than measured."}, "notes": ["Charges from +3 to −1 were calculated, in a supercell of 48 atoms whose images lie 11.1 Å apart. There, at one mean-value k-point, away from Γ, VASP relaxed twelve defect structures with PBEsol, and then, with r²SCAN+rVV10, the best at each charge that the defect held. A relaxation stops, often at its first step in the second functional, once it is predicted to gain under 4 meV more in the first or 8 meV in the second, and that gain is counted. One that runs out of steps may have up to 50 meV left. The size correction (after Kumagai and Oba) uses a static permittivity of 9.6 to 9.7 by axis.", "Only the nearest neighbours are listed, so longer bonds may be left out.", "The remaining notes are on the crystal's structure and ground state.", "r²SCAN+rVV10 puts Cu's and Ag's filled d levels too high, so such a compound's gap is typically 0.6 to 1.1 eV too narrow, and can close."], "caution": "Some of these results are doubtful; see the notes after them.", "values": {"host_band_gap_eV": 1.61, "stable_charges": [0, -1], "transition_levels": [{"charges": "0/-1", "above_valence_band_eV": null, "below_conduction_band_eV": null}]}, "structure": {"cell": {"a": 6.051, "c": 11.316}, "sites": [["Ag", "2a", 0, 0, 0], ["Ag", "2c", 0, 0.5, 0.25], ["In", "2b", 0, 0, 0.5], ["Al", "2d", 0, 0.5, 0.75], ["Se", "8g", 0.2292, 0.2652, 0.632]], "relaxed_in": "r²SCAN+rVV10", "starting_structure": "a calculated one from the Materials Project"}, "ground_state": {"method": "r²SCAN+rVV10", "program": "our DFT code", "energy_above_hull_meV_per_atom": 1, "magnetic_order": "none"}, "notes_on_the_results": {"notes": ["VASP then ran HSE06 on four of the defect's structures and on the perfect cell, with the atoms held. Those are the states that were stable in r²SCAN or might become so, and the hybrid hasn't tested any other charge. The valence-band top is the perfect cell's highest level, moved by r²SCAN's step from its k-point to the true top, and the gap of 1.6 eV is HSE06's by our DFT code.", "A carrier is widely spread in the hybrid. In so small a cell its exchange with itself and the size correction then make its level too deep, so that isn't settled. In our tests such acceptors came out 0.15 to 0.35 eV deeper than measured.", "As the Fermi level rises through the gap, the defect's charge goes from 0 to −1. (0/−1) isn't settled, and came out 0.25 eV above the valence-band top and 1.36 eV below the conduction-band bottom. No positive state was found to be stable in the gap (though the crossing (+1/0) lies only 0.13 eV inside the valence band).", "Counting from the valence-band top, the study from r²SCAN+rVV10's energies, in the same gap, has (0/−1) at 0.11 eV.", "At a charge of −1, it has 4 Se at 2.52 Å, where Al had 4 Se at 2.39 Å. At a charge of 0, with one unpaired electron, it has 4 Se at 2.53 Å, where Al had 4 Se at 2.39 Å.", "At a charge of 0 a carrier has a wide orbital, which in so small a cell gains up to 0.11 eV too much by exchange with itself, so it may be bound that much less."]}, "run_times": {"this_property": ["Our DFT code, r²SCAN single point, 2 runs (8 atoms): 12 s (200 k-points) and 14 s (4×4×4 k-mesh) on 4 vCPUs.", "Our DFT code, r²SCAN single point with band energies, 3 runs (8 atoms): from 7 s (5×5×5 k-mesh, bands at 4 k-points) to 13 s (4×4×4 k-mesh, bands at 3 k-points) on 4 vCPUs, summing to 31 s.", "Our DFT code, HSE06 single point with band energies (8 atoms, 75 k-points, bands at 2 k-points): 43 s on 16 vCPUs (AMD EPYC).", "Our DFT code, r²SCAN DFPT Γ-point phonons, permittivity and Born charges with their ground state (8 atoms, 5×5×5 k-mesh, 8×8×8 k-mesh for the density and further k-points of its own for the field's response): 3.4 min on 4 vCPUs (AMD EPYC).", "pydefect, finite-size charge corrections, 20 runs: 2 to 3 s each on 4 vCPUs, summing to 42 s.", "Its runs, timed or not, include those on the perfect crystal, and the semilocal search for the defect's structures."]}}